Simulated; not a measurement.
{"formula": "MgV6O15", "space_group": "Cm", "property": "relaxed structure and formation energy", "method": {"name": "r²SCAN", "program": "dft", "known_error": "On oxides and halides in our tests, it missed measured formation enthalpies by 0.07 eV per atom and volumes by 1% on average. Its competing phases and elements may have used any of our builds. Put on one zero, their energies agreed within 0.13 meV per atom in nine of ten, but about one magnetic run in fifty ended in another state."}, "notes": ["A learned potential took the relaxation's first steps, and DFT finished it. No distortion of lower symmetry was looked for, except any that an order of spins or orbitals brings, so the crystal may be unstable against one.", "The hull is built from a list of measured and predicted phases of these elements, in the same method. Most of those were relaxed by a learned potential and then loosely by DFT, which in a few left the potential's cell as it was.", "In our tests the cohesive energies of 22 transition metals missed by 0.4 eV per atom on average, and a compound carries its elements' errors in proportion.", "The states at the Fermi level are averaged over about 0.1 eV.", "A label such as V1 counts that element's sites, in the structure's order.", "The formation energy is relative to hcp Mg, bcc V and O₂ molecules.", "Without a U, r²SCAN can turn an insulating oxide or halide with moments into a metal.", "r²SCAN can give a metal moments that are too large, or that the real one lacks, and can choose the wrong order."], "caution": "Some of these results are doubtful; see the notes after them.", "values": {"formation_energy_eV_per_atom": -2.555, "energy_above_hull_meV_per_atom": 52, "cohesive_energy_eV_per_atom": 5.84, "band_gap_eV": 0.0, "states_at_fermi_level_per_eV_per_atom": 0.13, "unenhanced_sommerfeld_coefficient_mJ_per_K2_per_mol_of_atoms": 0.32, "density_g_per_cm3": 3.55, "volume_Å3_per_atom": 12.13, "magnetic_order": "ferromagnetic", "kind_of_order_is_decided_in_this_method": false, "net_moment_μB_per_formula_unit": 2.0, "dimensions_of_bonding": 3, "is_polar": true, "nearest_neighbours_Å": {"V–O": 1.56, "Mg–O": 1.95}, "neighbours": {"Mg": "5 O (4 at 1.95 to 2.01 and 1 at 2.67 Å) [1 more O at 2.91 Å]", "V1, V3 and V6": "6 O (1 at 1.56 to 1.62, 4 at 1.83 to 2.09 and 1 at 2.31 to 2.39 Å) [VO₆ octahedron, uneven bonds, angles 73 to 107°]", "V2 and V5": "5 O (1 at 1.56 to 1.63 and 4 at 1.81 to 2.00 Å) [VO₅ square pyramid; more O from 2.51 Å]", "V4": "6 O (5 at 1.68 to 2.04 and 1 at 2.32 Å) [VO₆ octahedron, uneven bonds, angles 73 to 103°]", "O1 and O14": "1 V at 1.62 to 1.63 Å and 1 Mg at 1.95 to 1.96 Å", "O2": "3 V (2 at 1.85 and 1 at 2.09 Å, the nearest two 155° apart)", "O3, O10 and O12": "3 V at 1.83 to 2.05 Å", "O4": "3 V (2 at 1.92 and 1 at 2.00 Å) and 1 Mg at 2.67 Å", "O5": "4 V (2 at 1.87, 1 at 2.31 and 1 at 2.39 Å, the nearest two 150° apart)", "O6, O13 and O15": "1 V at 1.56 to 1.58 Å", "O7": "2 V at 1.68 and 1.90 Å (178° apart)", "O8": "1 V at 1.75 Å and 2 Mg at 2.01 Å", "O9": "4 V (2 at 1.91, 1 at 2.04 and 1 at 2.35 Å)", "O11": "3 V (1 at 1.81, 1 at 1.86 and 1 at 2.32 Å, the nearest two 135° apart)"}, "shortest_distances_of_other_pairs_Å": {"Mg–V": 3.0, "V–V": 3.03, "Mg–Mg": 3.62}, "lowest_mixture_of_other_formulas": [{"formula": "V6O13", "space_group": "C2/m", "share_of_atoms": 0.432, "formation_energy_eV_per_atom": -2.591, "structure_is_from": "the Materials Project"}, {"formula": "MgV2O6", "space_group": "C2/c", "share_of_atoms": 0.409, "formation_energy_eV_per_atom": -2.676, "structure_is_by_analogy": true}, {"formula": "V2O5", "space_group": "P4/n", "share_of_atoms": 0.159, "formation_energy_eV_per_atom": -2.478, "structure_is_from": "our own calculations"}], "energy_above_that_mixture_meV_per_atom": 52}, "structure": {"cell": {"a": 15.213, "b": 3.617, "c": 10.192, "beta": 107.85}, "sites": [["Mg", "2a", -0.0043, 0, 0.0029], ["V", "2a", 0.089, 0, 0.5738], ["V", "2a", 0.1473, 0, 0.2724], ["V", "2a", 0.3033, 0, 0.5558], ["V", "2a", 0.5372, 0, 0.7764], ["V", "2a", 0.7192, 0, 0.0878], ["V", "2a", 0.7627, 0, 0.7814], ["O", "2a", 0.0357, 0, 0.204], ["O", "2a", 0.058, 0, 0.7595], ["O", "2a", 0.1631, 0, 0.4619], ["O", "2a", 0.1798, 0, 0.0969], ["O", "2a", 0.241, 0, 0.7356], ["O", "2a", 0.3156, 0, 0.4072], ["O", "2a", 0.4269, 0, 0.6749], ["O", "2a", 0.5275, 0, 0.9429], ["O", "2a", 0.6092, 0, 0.6368], ["O", "2a", 0.6802, 0, 0.2563], ["O", "2a", 0.6929, 0, 0.9024], ["O", "2a", 0.7917, 0, 0.6032], ["O", "2a", 0.8271, 0, 0.1407], ["O", "2a", 0.866, 0, 0.8899], ["O", "2a", 0.9898, 0, 0.4681]], "relaxed_in": "r²SCAN", "before_relaxation": {"source": "a calculated one from the Materials Project", "space_group": "Cm", "cell": {"a": 15.516, "b": 3.713, "c": 10.4, "beta": 109.1}, "sites": [["Mg", "2a", 0, 0, 0], ["V", "2a", 0.0865, 0, 0.5683], ["V", "2a", 0.1545, 0, 0.2729], ["V", "2a", 0.3062, 0, 0.5655], ["V", "2a", 0.544, 0, 0.7783], ["V", "2a", 0.7192, 0, 0.0896], ["V", "2a", 0.7618, 0, 0.7814], ["O", "2a", 0.0408, 0, 0.1991], ["O", "2a", 0.0568, 0, 0.7447], ["O", "2a", 0.1621, 0, 0.4671], ["O", "2a", 0.1839, 0, 0.0923], ["O", "2a", 0.2457, 0, 0.7371], ["O", "2a", 0.3075, 0, 0.408], ["O", "2a", 0.4222, 0, 0.6667], ["O", "2a", 0.5326, 0, 0.9451], ["O", "2a", 0.6084, 0, 0.6302], ["O", "2a", 0.6869, 0, 0.253], ["O", "2a", 0.6912, 0, 0.8949], ["O", "2a", 0.7873, 0, 0.6078], ["O", "2a", 0.8283, 0, 0.1402], ["O", "2a", 0.8664, 0, 0.893], ["O", "2a", 0.9872, 0, 0.4558]]}}, "notes_on_the_results": {"notes": ["Through its 5 O, Mg shares an edge with 1 V, and corners with 2 Mg (Mg–O–Mg 128°) and 5 V. Through its 5 to 6 O, each V shares edges with 0 to 1 Mg and 2 to 5 V, and corners with 0 to 2 Mg and 3 to 4 V (V–O–V 106 to 178°).", "The MgV₂O₆ in the mixture lies 13 meV per atom below a measured form, which is in space group C2/m (COD 1522587).", "The V₂O₅ in the mixture lies 12 meV per atom below a measured form, which is in space group Pmmn (COD 2020756).", "No other structure of this formula was found to lie lower.", "The magnetic order is undecided, since the lowest states are too close to rank with confidence.", "Its Fermi level lies about 0.9 eV above a gap of about 1.3 eV, with 2 electrons between them for every 22 atoms."]}, "run_times": {"relaxation_and_ground_state": ["The learned potential PET-OMat, first guess at the structure, which DFT may not use (22 atoms): 11 s on 4 vCPUs (AMD EPYC).", "r²SCAN single point (22 atoms, 36 k-points, spin-polarised): 18 s on 4 vCPUs (AMD EPYC 9R45).", "r²SCAN single point (22 atoms, 400 k-points, spin-polarised): 41 s on 16 vCPUs (AMD EPYC).", "r²SCAN relaxation (22 atoms, 144 k-points, spin-polarised, 11 steps): 8 s on one H100 GPU.", "r²SCAN relaxation (22 atoms, 144 k-points, 9 steps): 3.9 min on 4 vCPUs (AMD EPYC 7R32).", "r²SCAN single point, 24 runs: from 30 s (22 atoms, 120 k-points, light settings) to 3.3 min (22 atoms, 512 k-points, spin-polarised) on 4 vCPUs, summing to 31 min.", "r²SCAN single point, 2 runs (spin-polarised): 5 s (22 atoms, 512 k-points) and 6 s (44 atoms, 72 k-points, light settings) on one H100 GPU.", "r²SCAN single point, 3 runs (spin-polarised): from 69 s (22 atoms, 512 k-points) to 3.5 min (44 atoms, 256 k-points) on 16 vCPUs, summing to 8.2 min.", "r²SCAN relaxation, 2 runs (spin-polarised): 24 s (22 atoms, 144 k-points, 2 steps) and 4.5 min (44 atoms, 72 k-points, 11 steps) on 16 vCPUs (AMD EPYC).", "r²SCAN single point with band energies, 2 runs (22 atoms, 512 k-points, spin-polarised): 88 s (bands at 36 k-points) and 2.1 min (bands at 277 k-points) on 16 vCPUs.", "Together these used 7.0 vCPU-hours and 19 s of an H100."]}}